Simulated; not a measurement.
{"formula": "C4H20FO4P", "space_group": "I4_1/a", "property": "band gap", "method": {"name": "HSE06, without phonons or spin–orbit coupling, but for the values that name the coupling", "program": "dft", "known_error": "In our tests on crystals of molecules or rare-gas atoms, HSE06's gap was 2 to 4.6 eV narrower than our G₀W₀'s and 3.8 narrower than one measured band gap, though 0.3 above one edge of absorption."}, "notes": ["Coordinates of k are in the reciprocal axes of the conventional cell."], "values": {"band_gap_eV": 7.99, "gap_type": "direct", "valence_top_at": "Γ", "conduction_bottom_at": "Γ", "least_direct_gap_eV": 7.99, "band_gap_with_spin_orbit_eV": 7.99}, "structure": {"origin_choice": 2, "cell": {"a": 10.748, "c": 7.858}, "sites": [["C", "16f", 0.0888, 0.1476, 0.9937], ["H", "16f", 0.0272, 0.1021, 0.9026], ["H", "16f", 0.0483, 0.4086, 0.3248], ["H", "16f", 0.091, 0.3685, 0.6612], ["H", "16f", 0.1339, 0.0784, 0.0744], ["H", "16f", 0.1577, 0.4917, 0.596], ["P", "4a", 0, 0.25, 0.125], ["O", "16f", 0.1424, 0.4399, 0.6969], ["F", "4b", 0, 0.25, 0.625]], "relaxed_in": "r²SCAN+rVV10", "starting_structure": "a measured one from the Crystallography Open Database"}, "ground_state": {"method": "r²SCAN+rVV10", "program": "dft", "energy_above_hull_meV_per_atom": 52, "band_gap_eV": 6.61, "magnetic_order": "none"}, "notes_on_the_results": {"notes": ["The valence bands are as high at the zone-boundary point k = (0.5, 0.5, 0), to within 0.01 eV.", "Spin–orbit coupling doesn't change the gap in r²SCAN on this structure, and so is taken not to change HSE06's.", "The remaining notes are on the crystal's structure and ground state.", "Its volume ends 9% smaller than in the measured structure from which it began. The calculation leaves out thermal and zero-point expansion."]}, "run_times": {"this_property": ["HSE06 single point with band energies (60 atoms, 3×3×3 k-mesh, bands at 4 k-points): 23 s on 16 vCPUs (AMD EPYC).", "r²SCAN single point (60 atoms, 3×3×3 k-mesh): 8 s on 4 vCPUs (AMD EPYC).", "r²SCAN single point (60 atoms, 96 k-points): 9 s on 16 vCPUs (AMD EPYC).", "r²SCAN single point with band energies, 2 runs (60 atoms, 3×3×3 k-mesh): 5 s (bands at 8 k-points) and 13 s (bands at 37 k-points) on 16 vCPUs (AMD EPYC).", "r²SCAN+SOC single point with band energies (60 atoms, 3×3×3 k-mesh, with a search for the band edges over many further k-points): 14 s on 16 vCPUs (AMD EPYC).", "Together these used 18 vCPU-minutes.", "Of these, the runs added for a study of the band edges with spin–orbit coupling (methods run: r²SCAN, r²SCAN+SOC) used 11 vCPU-minutes.", "A calculation may also rest on runs that weren't added for it."]}}